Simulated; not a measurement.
{"formula": "La2Zn5In3", "space_group": "Ibam", "property": "Bader charges", "method": {"name": "r²SCAN, with Bader's analysis of the density", "program": "our DFT code", "known_error": "In our tests on over 100 crystals, our DFT code's and VASP's mean charges of an element differed by 0.01 e in the median, and by about 0.3 e at most, in perchlorates, where our DFT code's match a calculation with all the electrons."}, "notes": ["Sites are numbered by element in the order of the structure's list, and are given only where an element's atoms differ by 0.05 e or more.", "A Bader charge is not an oxidation state: in a salt it's usually smaller, and in an alloy it also counts how the atoms share the space.", "Our own script averages the atoms' charges, and gives any maximum of the density on a bond between two like atoms of a non-metal or metalloid to those atoms.", "Electrons between the atoms, as in an electride, count as an atom's unless the density has a maximum there."], "values": {"mean_charges_e": {"La": 1.47, "Zn": -0.33, "In": -0.42}, "charges_of_unlike_sites_e": {"Zn1": -0.32, "Zn2": -0.24, "Zn3": -0.43, "In1": -0.29, "In2": -0.49}, "mean_basin_volumes_Å3": {"La": 24.6, "Zn": 19.0, "In": 25.3}}, "structure": {"cell": {"a": 10.961, "b": 12.674, "c": 6.332}, "sites": [["La", "8j", 0.2413, 0.1246, 0], ["Zn", "4a", 0, 0, 0.25], ["Zn", "8g", 0, 0.2656, 0.25], ["Zn", "8j", 0.1358, 0.368, 0], ["In", "4b", 0.5, 0, 0.25], ["In", "8j", 0.1266, 0.8685, 0]], "relaxed_in": "r²SCAN", "starting_structure": "a calculated one from the Alexandria database"}, "ground_state": {"method": "r²SCAN", "program": "our DFT code", "energy_above_hull_meV_per_atom": 20, "magnetic_order": "none"}, "run_times": {"this_property": ["Our DFT code, r²SCAN single point with Bader charges (20 atoms, 256 k-points): 18 s on 16 vCPUs (AMD EPYC)."]}}